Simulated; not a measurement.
{"formula": "MnPt3Cu", "space_group": "Cmcm", "property": "plasma frequency and Fermi velocity", "method": {"name": "r²SCAN", "program": "The DFT code and BoltzTraP2 26.3.1", "known_error": "In our tests on 28 metals, its plasma frequencies missed the measured ones by 13% in the median and were mostly too high, most of all in the magnets Fe and FeSn, at 1.7 and 2.6 times the measured."}, "notes": ["BoltzTraP2 interpolated the bands from 11233 irreducible k-points. The sums over the Fermi surface are at 300 K, without spin–orbit coupling. The plasma frequency is Drude's, unscreened. All electrons are taken to have one mean free path λ, which isn't calculated. Correlations that make electrons heavier are left out.", "These are the figures of the magnetic order that is given, and can change much with that order.", "The remaining notes are on the crystal's structure and ground state.", "r²SCAN can give a metal moments that are too large, or that the real one lacks, and can choose the wrong order."], "caution": "The crystal's structure or ground state is in some doubt; see the notes after the results.", "structure": {"cell": {"a": 3.909, "b": 18.75, "c": 3.899}, "sites": [["Mn", "4c", 0, 0.1519, 0.25], ["Pt", "4c", 0, 0.5544, 0.25], ["Pt", "4c", 0, 0.7499, 0.25], ["Pt", "4c", 0, 0.9442, 0.25], ["Cu", "4c", 0, 0.3484, 0.25]], "relaxed_in": "r²SCAN", "starting_structure": "a calculated one from the Alexandria database"}, "values": {"plasma_frequency_eV": 4.44, "rms_fermi_velocity_1e5_m_per_s": 4.81, "resistivity_times_mean_free_path_1e-16_ohm_m2": 13.1, "lowest_plasma_frequency_eV": 3.57, "highest_plasma_frequency_eV": 5.0, "resistivity_times_mean_free_path_along_best_axis_1e-16_ohm_m2": 10.8, "resistivity_times_mean_free_path_along_worst_axis_1e-16_ohm_m2": 18.9}, "ground_state": {"method": "r²SCAN", "program": "dft", "energy_above_hull_meV_per_atom": 32, "magnetic_order": "antiferromagnetic"}, "notes_on_the_results": {"notes": ["The plasma frequency is 5.00 eV along c, 4.62 along a and 3.57 along b, with a root mean square of 4.44. On their own k-mesh, these sums have 0.47 states per eV and atom at the Fermi level.", "The resistivity times λ is 10.8 × 10⁻¹⁶ Ω m² along c, 11.9 along a and 18.9 along b, with a harmonic mean of 13.1.", "The remaining notes are on the crystal's structure and ground state.", "A non-collinear magnetic order, of which none was calculated, is likely to be lower."]}, "run_times": {"this_property": ["r²SCAN single point with band energies, 77 runs (20 atoms, 320 k-points, spin-polarised): from 46 s (bands at 72 k-points) to 2.4 min (bands at 267 k-points) on 16 vCPUs, summing to 2.0 h.", "BoltzTraP2, band interpolation and Boltzmann transport, 4 runs (20 atoms, 24 bands): from 5 s (72 irreducible k-points) to 20 s (1,440 irreducible k-points) on 4 vCPUs (AMD EPYC), summing to 45 s.", "BoltzTraP2, band interpolation and Boltzmann transport, 2 runs (20 atoms, 24 bands): 49 s (3,994 irreducible k-points) and 7.0 min (11,233 irreducible k-points) on 32 vCPUs.", "Together these used 37 vCPU-hours."]}}